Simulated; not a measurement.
{"formula": "CePt2In7", "space_group": "I4/mmm", "property": "magnetic moments under pressure", "method": {"name": "r²SCAN, from cells of slightly less and more volume with the shape and atoms relaxed, at 0 K", "program": "dft", "known_error": "In our tests of r²SCAN on three strongly magnetic metals, the net moment's fall with pressure was within 12% of the measured one in two of them, but three times too small in YFe₂, and in 29 crystals whose d ln m/d ln V was 1 or more, another meta-GGA found no magnetic order in half, and typically differed by a factor of two in the rest."}, "notes": ["The values leave out spin–orbit coupling.", "The remaining notes are on the crystal's structure and ground state.", "r²SCAN leaves the 4f electron of trivalent Ce at the Fermi level, which can make an insulator a metal. A partly filled 4f shell has several states in r²SCAN, and a calculation can end in one that is up to 0.1 eV per atom above the lowest.", "r²SCAN can give a metal moments that are too large, or that the real one lacks, and can choose the wrong order."], "caution": "Some of these results are doubtful; see the notes after them.", "values": {"log_moment_slope_with_log_volume": null, "hydrostatic_bulk_modulus_GPa": null}, "structure": {"cell": {"a": 4.644, "c": 21.682}, "sites": [["Ce", "2a", 0, 0, 0], ["Pt", "4e", 0, 0, 0.1741], ["In", "2b", 0, 0, 0.5], ["In", "4d", 0, 0.5, 0.25], ["In", "8g", 0, 0.5, 0.1075]], "relaxed_in": "r²SCAN", "starting_structure": "a calculated one from the Materials Project"}, "measured": ["The measured bulk modulus is 81.1 GPa, at 293 K, by x-ray diffraction under pressure, on a powder (Gauthier et al., arXiv:1707.08502, 2017).", "A bulk modulus that is fitted to volumes under pressure depends on how fast the fit lets it rise with pressure, and can be off by several per cent. At room temperature it also tends to lie below its value at 0 K."], "ground_state": {"method": "r²SCAN", "program": "dft", "energy_above_hull_meV_per_atom": 0, "magnetic_order": "antiferromagnetic"}, "notes_on_the_results": {"notes": ["Under pressure the cell's shape doesn't follow smoothly, so the numbers that follow may be far off, and don't count as results. With 2% less and more volume (steps of 0.02 in ln V), and the shape and atoms relaxed, in the same magnetic order, the pressure changes by +1.71 and −1.59 GPa, which is a bulk modulus of 82.3 GPa. Each 1% of volume changes a by 0.34% and c by 0.31%. The integral of the spin density's size, which is 0.11 μB per atom, changes by −1.75% when squeezed and by +3.71% when stretched. Those make no single slope, as where the spin state changes. The squeezed side alone gives a d ln m/d ln V of 0.87 and the stretched side 1.85, and neither counts as a result.", "Its elastic constants didn't settle whether the structure is mechanically stable, and these results are for it with its symmetry kept.", "The remaining notes are on the crystal's structure and ground state.", "Learned potentials relaxed some other structures of this formula and put them higher, and DFT didn't calculate them, so one may still be lower."]}, "run_times": {"this_property": ["r²SCAN relaxation in a fixed cell, 8 runs (20 atoms, 225 k-points, spin-polarised): from 5.2 min (3 steps) to 8.2 min (5 steps) on 16 vCPUs (AMD EPYC), summing to 55 min.", "r²SCAN relaxation in a fixed cell (20 atoms, 225 k-points, spin-polarised, 4 steps): 13 min on 32 vCPUs (AMD EPYC).", "r²SCAN relaxation in a fixed cell, with its SCF unconverged (20 atoms, 225 k-points, spin-polarised): 6.7 min on 16 vCPUs (AMD EPYC).", "Together these used 24 vCPU-hours."]}}